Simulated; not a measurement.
{"film": "amorphous Ge₂As₃Se₅", "guest": "La", "charge": "+1", "method": "Plane-wave PAW DFT in our DFT code, at Γ, in fixed periodic cells with one added atom of the guest. Many starts were proposed by a learned potential, and r²SCAN found every structure here, with a cutoff of 330 eV, coarse grids and a held total spin. Energies are single points at those structures, with a free spin and the program's search for lower electronic states, in r²SCAN, r²SCAN+rVV10 and PBEsol at 570 eV, and in HSE06 and DD-PBE0 at 510 eV. (The cutoffs are smooth, and the program's warnings quote their upper ends, 10% higher.) Another method may prefer another site, spin or path than r²SCAN's. DD-PBE0 is PBE0 with 1/ε∞ of exact exchange, here 0.14. A full shell with a wide gap was tested for a magnetic state only in r²SCAN. There is no spin–orbit coupling, and no thermal or zero-point term. A cell's highest filled and lowest empty Kohn–Sham levels are given where they lie at the guest, shifted for its images, which can put them outside the gap.", "cells": "The film is modelled by 6 periodic cells, with no surface, which were chosen from 10 for a low energy and a wide gap. First a learned NEP potential quenched them from the melt at a median rate of about 0.5 K/ps under 0.3 GPa, and the learned PET-MAD-S 1.6 annealed those. r²SCAN, in an earlier build of our DFT code, then aged each by keeping whichever of over 100 local disturbances lowered it, and r²SCAN+rVV10 relaxed it to zero stress. This record uses 2 of them.", "check_against_measurements": "This film and charge haven't been checked. In the method's main check, which it missed, singly charged ions' barriers in SiO₂ and As₂Se₃ were about a quarter too low. Six looser comparisons were from 56% too low to 31% too high, and four disputed or doubtful measurements were missed by factors of 2 to 9.", "known_errors": "Cells' barriers scatter by a median 21% of their mean. A missed chain leaves a barrier too high, and a missed site too low. Searched twice as hard from another seed, 11 barriers under 2.8 eV moved by a mean of 7% (37% at worst). Higher ones are usually too high: 11 moved by a mean of 12% (39% at worst), mostly downwards. The RPA, at r²SCAN's structures, differed from 113 full shells' barriers by a mean of 4%, and VASP's r²SCAN from 14 barriers by 1%. In cells four times as large, 9 barriers at charge +1 moved by a mean of 1.4%, and 3 other saddles weren't found again. Real films have rarer and deeper traps, and other defects, than a few small cells do.", "film_alone": {"atoms_in_a_cell": {"As": 30, "Ge": 20, "Se": 50}, "density_g_per_cm3": 4.48, "r²SCAN_permittivity_at_Γ_as_a_median_of_three_cells": {"static": 9.21, "optical": 6.99}, "gap_at_Γ_eV": {"r²SCAN": 1.32, "r²SCAN+rVV10": 1.31, "PBEsol": 1.06, "HSE06": 1.78, "DD-PBE0": 1.85}, "flaws_summed_over_these_cells": {"As with 4 bonds": 1, "Ge with 3 bonds": 2, "Ge with 2 bonds": 2, "Se with 3 bonds": 3, "Se with 1 bonds": 2}}, "definitions": "A cell's barrier is the highest top on the lowest chain of hops found that takes the guest from its lowest site to a site at least 10 Å away, and counts from the lowest site. The search, in r²SCAN, pulled the guest from the low sites in many directions, ran elastic bands between some of them, converged the saddles that mattered, and relaxed to both sides of each. The other methods were run only at the first site and r²SCAN's one or two highest tops, so they can miss their own highest. It's that atom's own barrier, with no field and no other defect. The charge is the whole cell's, and the barrier has no correction for its images. The film's strain energy is that of its atoms as they stand, with the guest taken away, over the untouched film. Its lasting change compares the last site with the first, each emptied and relaxed. Two of the film's atoms count as bonded up to 0.33 Å over their covalent radii's sum, unless both are Si, Ge, B or P and they share two or more N, O or C neighbours. A bond is listed as broken or made only if their distance also changes by over 0.5 Å, and a metal's contacts with metals, Si or Ge aren't listed.", "this_charge's_mean_energy_over_the_stablest_at_mid-gap_eV": {"r²SCAN": 0.0, "HSE06": 0.0}, "mean_barrier_eV": {"r²SCAN": 2.01, "r²SCAN+rVV10": 2.03, "PBEsol": 1.87, "HSE06": 2.11, "DD-PBE0": 2.04}, "methods_spread_percent_of_r²SCAN's": 12, "methods_agree_on_the_cells'_order": true, "rates": {"about": "log₁₀ of the rate a second of such a move, from each method's mean barrier, with an assumed prefactor of 10¹³ a second, no field, and the film and the charge unchanged. An error of 0.2 eV is 1.5 powers of ten at 400 °C.", "100 °C": {"r²SCAN": -14.1, "r²SCAN+rVV10": -14.4, "PBEsol": -12.3, "HSE06": -15.5, "DD-PBE0": -14.6, "r²SCAN's_slowest_and_fastest_cells": [-17.9, -10.5]}, "400 °C": {"r²SCAN": -2.0, "r²SCAN+rVV10": -2.2, "PBEsol": -1.0, "HSE06": -2.8, "DD-PBE0": -2.3, "r²SCAN's_slowest_and_fastest_cells": [-4.1, 0.0]}}, "by_cell": {"cell 1": {"search": "201 pulls and 10 bands met 129 sites and 29 converged saddles, in 15,168 force calls, of which the last 4,274 gained little or nothing.", "barrier_eV": {"r²SCAN": 1.74, "r²SCAN+rVV10": 1.77, "PBEsol": 1.52, "HSE06": 1.74, "DD-PBE0": 1.66}, "r²SCAN": {"lowest_site": {"film's_bonds_changed": {"broken": {"As–Se": 1, "Ge–Se": 1}, "made": {"As–Se": 1, "Ge–Se": 1}}, "neighbours_Å": "Se 2.98, Se 3.00, As 3.14, As 3.16, Se 3.18, Se 3.25, Se 3.27, Se 3.28, Se 3.75", "guest's_Bader_charge_e": 1.79, "cell's_moment_μB": 0, "film's_strain_energy_eV": 1.67, "atoms_within_3.6_Å_of_the_guest_xyz": "Se -2.96 0.32 -0.13; Se 1.26 -1.44 2.31; As -0.84 1.58 2.58; As 0.57 2.83 -1.27; Se -1.53 -2.78 0.17; Se 2.06 -2.19 -1.22; Se 2.37 1.26 -1.87; Se -0.96 -0.79 -3.04"}, "highest_top": {"distance_from_the_lowest_site_Å": 9.4, "film's_bonds_changed_since_then": {"broken": {"As–As": 1, "Ge–Se": 1}, "made": {"As–As": 1, "Ge–Se": 1}}, "neighbours_Å": "Se 2.83, As 2.88, Se 2.96, Se 2.96, Se 3.13, Se 3.50", "guest's_Bader_charge_e": 1.81, "cell's_moment_μB": 0, "film's_strain_energy_eV": 2.94, "atoms_within_3.6_Å_of_the_guest_xyz": "Se -2.16 1.79 -0.37; As 2.64 1.14 0.16; Se 1.12 -2.38 1.34; Se 0.07 0.65 -2.89; Se -1.76 -0.53 2.53; As 3.19 -1.21 0.72; Se 1.04 1.82 2.80"}, "hops": [{"top_eV": 1.67, "neighbours_at_the_top_Å": "Se 2.80, Se 2.96, Se 3.00, Se 3.54, Se 3.55, Se 3.62, Se 3.87", "next_site_eV": 0.76, "neighbours_there_Å": "Se 2.92, Se 2.95, Se 2.99, Se 2.99, Se 3.19, Se 3.20, As 3.64, Se 3.72", "guest_moves_Å": 3.6, "film's_largest_move_Å": 1.2, "lesser_sites_passed": 1}, {"top_eV": 1.32, "neighbours_at_the_top_Å": "Se 2.84, Se 2.95, Se 3.02, Se 3.07, Se 3.09, Ge 3.33, Se 3.57", "next_site_eV": 0.79, "neighbours_there_Å": "Se 2.87, Se 3.05, Se 3.07, Se 3.12, Se 3.13, Se 3.20, Ge 3.34, Se 3.37", "guest_moves_Å": 2.7, "film's_largest_move_Å": 1.1}, {"top_eV": 1.45, "neighbours_at_the_top_Å": "Se 2.95, Se 2.96, Se 3.00, Se 3.01, As 3.11, Se 3.24", "next_site_eV": 1.21, "neighbours_there_Å": "Se 2.99, Se 3.03, Se 3.07, Se 3.14, Se 3.15, As 3.22, Se 3.27, Se 3.56", "guest_moves_Å": 3.3, "film's_largest_move_Å": 1.9}, {"top_eV": 1.49, "neighbours_at_the_top_Å": "Se 2.97, Se 3.00, Se 3.09, Se 3.10, Se 3.12, Se 3.50, As 3.58", "next_site_eV": 1.21, "neighbours_there_Å": "Se 2.84, Se 3.01, Se 3.07, Se 3.08, As 3.12, Se 3.17, Se 3.26", "guest_moves_Å": 2.4, "film's_largest_move_Å": 1.3, "lesser_sites_passed": 2}, {"top_eV": 1.49, "neighbours_at_the_top_Å": "Se 2.71, Se 2.98, As 3.10, Se 3.11, Se 3.19, Se 3.48, Se 3.55", "next_site_eV": 0.43, "neighbours_there_Å": "Se 2.92, Se 2.99, Se 3.00, Se 3.13, Se 3.17, Ge 3.23, Se 3.28, As 3.77", "guest_moves_Å": 3.4, "film's_largest_move_Å": 1.4}, {"top_eV": 1.74, "neighbours_at_the_top_Å": "Se 2.83, As 2.88, Se 2.96, Se 2.96, Se 3.13, Se 3.50", "next_site_eV": 1.35, "neighbours_there_Å": "Se 2.87, Se 3.00, Se 3.01, As 3.04, Se 3.05, Se 3.11, Se 3.38", "guest_moves_Å": 2.5, "film's_largest_move_Å": 1.9, "lesser_sites_passed": 1}], "film's_bonds_changed_at_the_end": {"broken": {"As–As": 1, "As–Se": 1, "Ge–Se": 3}, "made": {"As–Se": 2, "As–As": 1, "Ge–Se": 1}}, "lasting_change_in_the_film_eV": 0.78}}, "cell 2": {"search": "6 paths that a learned potential proposed, 99 pulls (27 of them drawing together atoms of the film that had lost a bond) and 5 bands met 107 sites and 26 converged saddles, in 9,822 force calls, of which the last 3,878 gained little or nothing.", "barrier_eV": {"r²SCAN+rVV10": 2.28, "PBEsol": 2.21, "HSE06": 2.48, "DD-PBE0": 2.41}, "r²SCAN": {"lowest_site": {"film's_bonds_changed": {"broken": {"As–Se": 1, "Ge–Se": 2}, "made": {"As–Se": 1}}, "neighbours_Å": "Se 2.94, Se 2.96, Se 3.00, Se 3.09, Se 3.15, Se 3.25, Se 3.30, Ge 3.58", "guest's_Bader_charge_e": 1.82, "cell's_moment_μB": 0, "film's_strain_energy_eV": 2.33, "atoms_within_3.6_Å_of_the_guest_xyz": "Se -0.63 2.85 0.35; Se 1.06 -2.35 -1.46; Se -0.56 -1.28 2.65; Se 2.76 1.35 -0.31; Se 2.43 -1.29 1.52; Se -0.50 0.64 -3.15; Se -3.15 -0.16 -0.98; As 0.68 2.64 2.32; Ge 3.35 -1.02 -0.77"}, "highest_top": {"distance_from_the_lowest_site_Å": 7.9, "film's_bonds_changed_since_then": {"broken": {"As–Se": 2, "Se–Se": 1}, "made": {"As–As": 1, "As–Se": 2, "Ge–Se": 2}}, "neighbours_Å": "Se 2.97, Se 3.01, Se 3.03, As 3.03, Se 3.09, Se 3.14, Ge 3.41, Se 3.46, Se 3.57", "guest's_Bader_charge_e": 1.82, "cell's_moment_μB": 0, "film's_strain_energy_eV": 3.78, "atoms_within_3.6_Å_of_the_guest_xyz": "Se -2.81 -0.74 0.60; Se 2.38 -1.08 1.50; Se -1.61 2.56 -0.04; As 1.30 2.54 1.01; Se 0.04 1.59 2.65; Se -0.60 -2.22 -2.14; Ge -2.06 -2.71 -0.28; Se 2.75 -0.25 -2.09; Se -0.17 -3.42 1.01"}, "hops": [{"top_eV": 1.45, "neighbours_at_the_top_Å": "Se 2.88, Se 2.90, Se 2.91, Se 3.02, Se 3.35, Se 3.44", "next_site_eV": 0.74, "neighbours_there_Å": "Se 2.86, Se 2.96, Ge 3.10, Se 3.13, Se 3.21, Se 3.24, As 3.26, Se 3.64", "guest_moves_Å": 3.3, "film's_largest_move_Å": 3.1, "lesser_sites_passed": 3}, {"top_eV": 2.04, "neighbours_at_the_top_Å": "Se 2.88, As 2.90, Se 2.90, Se 3.14, As 3.34, Se 3.43", "next_site_eV": 1.5, "neighbours_there_Å": "Se 2.92, Se 3.02, Se 3.04, As 3.07, Se 3.25, As 3.29, As 3.48, As 3.71", "guest_moves_Å": 3.7, "film's_largest_move_Å": 2.2, "lesser_sites_passed": 2}, {"top_eV": 2.03, "neighbours_at_the_top_Å": "Se 2.88, Se 3.00, As 3.13, Se 3.15, As 3.20, Se 3.33, Se 3.37, As 3.37, As 3.39", "next_site_eV": 1.17, "neighbours_there_Å": "Se 3.02, Se 3.04, Se 3.07, As 3.11, Se 3.11, Se 3.22, As 3.28, As 3.67, Se 3.77", "guest_moves_Å": 1.9, "film's_largest_move_Å": 1.6, "lesser_sites_passed": 1}, {"top_eV": 1.87, "neighbours_at_the_top_Å": "Se 2.97, Se 3.02, Se 3.09, As 3.12, Se 3.19, Se 3.23, As 3.31, As 3.66", "next_site_eV": 1.02, "neighbours_there_Å": "Se 2.98, Se 3.00, Se 3.11, Se 3.12, Se 3.15, As 3.19, As 3.31, As 3.60", "guest_moves_Å": 0.2, "film's_largest_move_Å": 1.9}, {"neighbours_at_the_top_Å": "Se 2.97, Se 3.01, Se 3.03, As 3.03, Se 3.09, Se 3.14, Ge 3.41, Se 3.46, Se 3.57", "next_site_eV": 1.07, "neighbours_there_Å": "Se 2.90, Se 2.92, Se 3.14, Se 3.16, As 3.25, As 3.32, Se 3.40, As 3.49", "guest_moves_Å": 3.6, "film's_largest_move_Å": 3.2, "lesser_sites_passed": 6}, {"top_eV": 1.61, "neighbours_at_the_top_Å": "Se 2.65, Se 2.95, Se 3.09, As 3.13, Se 3.20, Se 3.35, As 3.42", "next_site_eV": 1.28, "neighbours_there_Å": "Se 2.78, Se 2.90, Se 3.09, As 3.13, Se 3.21, As 3.32, Se 3.35, Ge 3.59", "guest_moves_Å": 0.8, "film's_largest_move_Å": 3.7}], "film's_bonds_changed_at_the_end": {"broken": {"As–Se": 1, "Se–Se": 1}, "made": {"As–Se": 1, "Ge–Se": 1}}, "lasting_change_in_the_film_eV": 0.01}}}, "doubts": ["Some of these results are doubtful; see the notes after them."], "notes_on_the_results": {"doubts": ["At the lowest site in cell 1, the guest binds to or undoes a flaw of the cell's own (As with 4 bonds, Ge with 2 bonds, Se with 1 bonds), which may hold some of the charge, and may be rarer in a real film.", "In cell 1 the guest leaves the film damaged, so a lower way probably exists, which may be a collective one.", "At the lowest site in cell 2, the guest binds to or undoes a flaw of the cell's own (Se with 1 bonds, Se with 3 bonds), which may hold some of the charge, and may be rarer in a real film.", "In the single step over the highest top in cell 2, one of the film's atoms moves 1.4 Å, and the guest only 0.5 Å. That may be what frees the guest, or a lower chain may avoid it."]}, "run_times": ["further relaxations at one charge, in r²SCAN at the searches' cutoff, in our DFT code, 2 runs (101 atoms): 184 to 192 s each on one H100.", "a stretch of the search for hops, in r²SCAN at the searches' cutoff, in our DFT code, 4 runs (101 atoms): 403 to 1,151 s each on one H100.", "bands that could complete a lower chain, in r²SCAN at the searches' cutoff, in our DFT code, 2 runs (101 atoms): 45 to 51 s each on one H100.", "single points in r²SCAN, with the search for lower states, in our DFT code, 8 runs (100 to 101 atoms): 530 to 3,156 s each on 8 vCPUs (AMD EPYC 9755).", "single points in r²SCAN, then r²SCAN+rVV10, then PBEsol, with the search for lower states, in our DFT code, 5 runs (101 atoms): 467 to 504 s each on 8 vCPUs (AMD EPYC 9755).", "single points in HSE06, then DD-PBE0, with the search for lower states, in our DFT code, 5 runs (101 atoms): 46 to 64 s each on one H100.", "relaxations of the film with the guest taken out, in r²SCAN at the searches' cutoff, in our DFT code, 2 runs (100 atoms): 1,054 to 1,184 s each on 4 vCPUs (AMD EPYC 9755).", "searches for saddles and their ends with a learned potential, and not DFT, 2 runs (101 atoms): 576 to 635 s each on one shared H100.", "saddles from proposed paths, in r²SCAN at the searches' cutoff, in our DFT code (101 atoms): 351 s on one H100."]}